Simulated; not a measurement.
{"formula": "SrCmVO4", "space_group": "Aem2", "property": "electric field gradients and quadrupole couplings", "method": {"name": "r²SCAN+U (U = 1 eV on V)", "program": "dft", "known_error": "In our tests on 74 crystals, none a known magnet or with a U, 83 quadrupole couplings lay typically 10% from the measured ones, but small ones can be far off, and in four salts with nearly degenerate d orbitals Fe's Mössbauer splittings were mostly 1.6 to 3 times too large."}, "notes": ["The gradients are for atoms at rest. Vzz is the tensor's principal value of largest size. A coupling is the size of eQVzz/h, for the isotope's tabulated quadrupole moment Q (Stone, IAEA, INDC(NDS)-0833, 2021). A site's number counts its element's sites in the structure's order.", "Spin–orbit coupling is left out, which can move the gradients at and beside Cm. In our tests it moved some heavy elements' by next to nothing, and Bi's in Bi₂Se₃ by over half.", "The gradients are those of the magnetic state, whose order, uneven filling of the orbitals or slight distortion can give a site a gradient or an asymmetry that the structure's symmetry forbids. Where it makes a site's atoms differ, the largest is given. An NQR line leaves out the hyperfine field of that order, which would split it.", "The remaining notes are on the crystal's structure and ground state.", "Nearly all the compounds of Cm from which the hull is built are copies of like elements' compounds, so a missing competing phase is likelier than usual.", "In our tests on oxides, the gap in r²SCAN with a U missed measured ones by 0.5 eV on average, and was about as often too wide as too narrow.", "r²SCAN+U can choose the wrong magnetic order, or give one to a crystal that really has none."], "caution": "Some of these results are doubtful; see the notes after them.", "structure": {"cell": {"a": 5.581, "b": 5.412, "c": 12.285}, "sites": [["Sr", "4c", 0.24, 0.25, 0], ["Cm", "4c", 0.2714, 0.25, 0.286], ["V", "4c", 0.2506, 0.25, 0.643], ["O", "4a", 0, 0, 0.1667], ["O", "4b", 0.5, 0, 0.1356], ["O", "4c", 0.2154, 0.25, 0.4695], ["O", "4c", 0.3121, 0.25, 0.8091]], "relaxed_in": "r²SCAN+U (U = 1 eV on V)", "starting_structure": "a guess, made by putting other elements into another crystal's structure, with its cell estimated from like compounds, by learned potentials and a fit to DFT's volumes"}, "values": {"sites": {"Sr": {"Vzz_1e21_V_per_m2": -5.04, "asymmetry": 0.14, "isotope": "87Sr", "quadrupole_coupling_size_MHz": 37.2, "highest_NQR_line_MHz": 6.19}, "Cm": {"Vzz_1e21_V_per_m2": null}, "V": {"Vzz_1e21_V_per_m2": 5.52, "asymmetry": 0.76, "Vzz_axis": "at 58° to its shortest bond (to O)", "isotope": "51V", "quadrupole_coupling_size_MHz": 6.94, "highest_NQR_line_MHz": 1.4}, "O1": {"Vzz_1e21_V_per_m2": 1.29, "asymmetry": 0.48, "isotope": "17O", "quadrupole_coupling_size_MHz": 0.798, "highest_NQR_line_MHz": 0.23}, "O2": {"Vzz_1e21_V_per_m2": 2.1, "asymmetry": 0.69, "isotope": "17O", "quadrupole_coupling_size_MHz": 1.3, "highest_NQR_line_MHz": 0.362}, "O3": {"Vzz_1e21_V_per_m2": 1.49, "asymmetry": 0.0, "isotope": "17O", "quadrupole_coupling_size_MHz": 0.925, "highest_NQR_line_MHz": 0.277}, "O4": {"Vzz_1e21_V_per_m2": 1.46, "asymmetry": 0.92, "isotope": "17O", "quadrupole_coupling_size_MHz": 0.903, "highest_NQR_line_MHz": 0.242}}}, "ground_state": {"method": "r²SCAN+U", "program": "dft", "energy_above_hull_meV_per_atom": 0, "magnetic_order": "ferrimagnetic"}, "notes_on_the_results": {"notes": ["In 10²¹ V/m², Vzz comes out as −35.6 (asymmetry 0.54) at Cm. That isn't given as a value, since the f shell may be partly filled, and this calculation can't be relied on for which of its orbitals are filled.", "By Löwdin's projections, V's d orbitals hold 3.33 electrons, and dxy + dx²−y² − (dxz + dyz)/2 − dz² is +0.39, with z along the axis of Vzz. These counts move charge from anions to cations, so they compare only between sites with like neighbours, and to about 0.03 electron. A positive imbalance makes Vzz more positive, but uneven p orbitals, which aren't counted, often outweigh it.", "Where the asymmetry is near 1, Vzz's sign and axis say little.", "The remaining notes are on the crystal's structure and ground state.", "The electrons with a U may settle in several states, and this is the lowest that a search found in this cell."]}, "run_times": {"this_property": ["r²SCAN+U single point with electric field gradients (14 atoms, 240 k-points, spin-polarised): 48 s on 16 vCPUs (Intel Xeon).", "r²SCAN+U single point (14 atoms, 240 k-points, spin-polarised): 66 s on 16 vCPUs (Intel Xeon).", "Together these used 30 vCPU-minutes."]}}